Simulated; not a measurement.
{"formula": "Pt2Ge", "space_group": "Pnma", "property": "band gap", "method": {"name": "HSE06, without phonons or spin–orbit coupling", "program": "dft", "known_error": "In our tests HSE06 closed several narrow gaps, of up to 0.3 eV, and an optical one of 0.75 eV. A zero can also be false where the real crystal has a lower symmetry."}, "structure": {"cell": {"a": 6.64, "b": 3.531, "c": 8.007}, "sites": [["Pt", "4c", 0.0401, 0.25, 0.1458], ["Pt", "4c", 0.115, 0.25, 0.6038], ["Ge", "4c", 0.2466, 0.25, 0.8876]], "relaxed_in": "r²SCAN", "starting_structure": "a calculated one from the Alexandria database"}, "values": {"band_gap_eV": 0.0, "band_gap_with_spin_orbit_eV": null}, "ground_state": {"method": "r²SCAN", "program": "dft", "energy_above_hull_meV_per_atom": 76, "band_gap_eV": 0.0, "band_gap_with_spin_orbit_eV": 0.0, "magnetic_order": "none"}, "notes_on_the_results": {"notes": ["HSE06 with spin–orbit coupling wasn't run, since so plain a metal would have no gap with it either.", "The remaining notes are on the crystal's structure and ground state.", "The crystal lies 76 meV per atom above another structure of this formula, one built by analogy with a form of Pt₂Si, in space group I4/mmm."]}, "run_times": {"this_property": ["HSE06 single point with band energies (12 atoms, 108 k-points, bands at 5 k-points): 41 s on 16 vCPUs (AMD EPYC)."]}}